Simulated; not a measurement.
{"formula": "Cd2Zn2Te3Se", "space_group": "C2", "property": "Pockels effect", "method": {"name": "r²SCAN perturbation theory for χ⁽²⁾, the Raman tensors and the Born charges, and r²SCAN+rVV10 finite displacements for the vibrations at Γ, in a clamped cell at 0 K and at low optical frequency", "program": "The DFT code, with our own scripts for combining those by Veithen, Gonze and Ghosez's formula", "known_error": "In our tests on three crystals whose gaps in r²SCAN are under 1.5 eV, CdSe's r was 0.9 times the measured one, GaAs's 1.4 times, and CuCl's had the wrong sign."}, "notes": ["r is in Voigt's notation, with x along a, y along b and z normal to both. Symmetry gives the entries that aren't listed, and all change sign in the inverted crystal.", "Each largest value is over all polarisations of the light and directions of the field. The field's sense, which isn't given, is the one that makes r positive, and its parts' signs follow that.", "A field E changes the refractive index n by −n³rE/2.", "The electrons' and the ions' parts are given for the six largest entries only.", "The values leave out spin–orbit coupling.", "The remaining notes are on the crystal's structure and ground state.", "The gap in r²SCAN+rVV10 is typically 20 to 30% too narrow, by our tests.", "With spin–orbit coupling a gap in r²SCAN+rVV10 is usually too narrow, so it needn't be nearer the real one than the gap without."], "values": {"largest_r_pm_per_V": 4.92, "largest_n3r_pm_per_V": 101, "largest_n3r_over_the_permittivity_along_the_field_pm_per_V": 9.64, "of_the_largest_r": {"light_polarised": "at θ = 39° from z and φ = 66° from x", "field": "at θ = 41° from z and φ = 66° from x", "electrons_part_pm_per_V": 4.48, "ions_part_pm_per_V": 0.44, "clamped_permittivity_along_the_field": 10.5, "vibrations_that_give_most": [{"frequency_cm-1": 135, "part_pm_per_V": 0.2, "kinetic_energy": "60% on Te and 33% on Cd"}, {"frequency_cm-1": 171, "part_pm_per_V": 0.15, "kinetic_energy": "46% on Se, 24% on Zn, 19% on Cd and 10% on Te"}, {"frequency_cm-1": 154, "part_pm_per_V": 0.08, "kinetic_energy": "44% on Cd and 44% on Te"}]}, "r_pm_per_V": {"r32": -3.46, "r43": -3.38, "r61": 3.33, "r12": 3.19, "r41": -2.55, "r52": -2.48, "r63": -2.46, "r22": -0.14}, "electrons_parts_pm_per_V": {"r32": -3.12, "r43": -3.12, "r61": 2.84, "r12": 2.9, "r41": -2.21, "r52": -2.25}, "ions_parts_pm_per_V": {"r32": -0.34, "r43": -0.26, "r61": 0.49, "r12": 0.29, "r41": -0.34, "r52": -0.23}, "refractive_indices_for_light_polarised": {"at θ = 85° from z and φ = 180° from x": 2.713, "at θ = 5° from z and φ = 0° from x": 2.741, "along b": 2.741}}, "structure": {"cell": {"a": 13.68, "b": 6.223, "c": 6.215, "beta": 116.54}, "sites": [["Cd", "4c", 0.1208, 0, 0.8609], ["Zn", "4c", 0.12, 0.4766, 0.3829], ["Te", "2a", 0, 0.711, 0], ["Te", "4c", 0.2501, 0.2364, 0.2751], ["Se", "2b", 0, 0.2624, 0.5]], "relaxed_in": "r²SCAN+rVV10", "starting_structure": "a calculated one from the Open Quantum Materials Database"}, "ground_state": {"method": "r²SCAN+rVV10", "program": "dft", "energy_above_hull_meV_per_atom": 23, "magnetic_order": "none"}, "notes_on_the_results": {"notes": ["The electrons' response keeps r²SCAN's own gap, which is about 1.4 eV on its k-mesh, though a mesh can miss the band edges. The cell is clamped, as above its acoustic resonances, so the part that a piezoelectric strain adds is left out.", "The product n³r is largest for about the same light and field as r.", "The ratio of n³r to the clamped permittivity along the field is largest for about the same light and field as r."]}, "run_times": {"this_property": ["r²SCAN DFPT Raman tensors and χ⁽²⁾ with their ground state (8 atoms, 4×4×4 k-mesh, 9×9×9 k-mesh for the density and further k-points of its own for the field's response): 15 min on 16 vCPUs (AMD EPYC).", "r²SCAN+rVV10 finite-difference Γ-point phonons with their ground state (8 atoms, 96 k-points): 2.4 min on 16 vCPUs (AMD EPYC).", "r²SCAN DFPT permittivity and Born charges with their ground state (8 atoms, 96 k-points, 320-point k-mesh for the density and further k-points of its own for the field's response): 99 s on 16 vCPUs (AMD EPYC).", "Together these used 5.1 vCPU-hours."]}}